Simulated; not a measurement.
{"formula": "Ba2SrSnSe4", "space_group": "P2/m", "property": "band gap under pressure", "method": {"name": "r²SCAN+rVV10, from cells of slightly less and more volume with the shape and atoms relaxed, at 0 K", "program": "dft", "known_error": "In our tests of r²SCAN on nine mostly stiff crystals without moments, the gap's dE/d ln V was on average 1.0 eV from the measured one and its dE/dP 7 meV per GPa, though a soft crystal's error per GPa can be many times that."}, "notes": ["The slopes leave out spin–orbit coupling, which can change them.", "The remaining notes are on the crystal's structure and ground state.", "The gap in r²SCAN+rVV10 is typically 20 to 30% too narrow, by our tests."], "caution": "Some of these results are doubtful; see the notes after them.", "structure": {"cell": {"a": 7.795, "b": 4.507, "c": 7.82, "beta": 109.43}, "sites": [["Ba", "1a", 0, 0, 0], ["Ba", "1f", 0, 0.5, 0.5], ["Sr", "1e", 0.5, 0.5, 0], ["Sn", "1g", 0.5, 0, 0.5], ["Se", "2m", 0.266, 0, 0.7531], ["Se", "2n", 0.2672, 0.5, 0.2577]], "relaxed_in": "r²SCAN+rVV10", "starting_structure": "a calculated one from the Alexandria database"}, "values": {"gap_slope_with_pressure_meV_per_GPa": -102, "gap_slope_with_log_volume_eV": 4.58, "least_direct_gap_slope_with_log_volume_eV": 0.52, "hydrostatic_bulk_modulus_GPa": 45.1}, "ground_state": {"method": "r²SCAN+rVV10", "program": "dft", "energy_above_hull_meV_per_atom": 61, "band_gap_eV": 1.94, "band_gap_with_spin_orbit_eV": 1.93, "magnetic_order": "none"}, "notes_on_the_results": {"notes": ["With 2% less and more volume (steps of 0.02 in ln V), and the shape and atoms relaxed, the pressure changes by +0.94 and −0.86 GPa, which is a bulk modulus of 45.1 GPa. Each 1% of volume changes a by 0.33%, b by 0.35% and c by 0.33%, and the angles too.", "The r²SCAN+rVV10 gap changes by −94 meV when squeezed and by +89 meV when stretched, so dE/d ln V is 4.58 eV and dE/dP is −101.5 meV per GPa.", "The least direct gap changes by −12 meV when squeezed and by +9 meV when stretched, so its dE/d ln V is 0.52 eV and its dE/dP is −11.6 meV per GPa.", "A slope of under 1 eV in the volume is within the method's error, so even its sign is unsure."]}, "run_times": {"this_property": ["r²SCAN+rVV10 relaxation in a fixed cell, 7 runs (8 atoms, 128 k-points): from 8 s to 14 s (both of those: 3 steps) on 16 vCPUs (AMD EPYC), summing to 75 s.", "r²SCAN+rVV10 single point with band energies, 3 runs (8 atoms, bands at 46 k-points): from 17 s (32 k-points) to 18 s (36 k-points) on 4 vCPUs (AMD EPYC), summing to 52 s.", "Together these used 23 vCPU-minutes."]}}